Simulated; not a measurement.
{"formula": "ZrNi4In", "space_group": "F-43m", "property": "relaxed structure and formation energy", "method": {"name": "r²SCAN", "program": "dft", "known_error": "On alloys and other crystals with few anions or none in our tests, it missed measured formation enthalpies by 0.05 eV per atom and volumes by 1.5% on average."}, "notes": ["A learned potential took the relaxation's first steps, and DFT finished it. No distortion of lower symmetry was looked for, except any that an order of spins or orbitals brings, so the crystal may be unstable against one.", "The hull is built from a list of measured and predicted phases of these elements, in the same method. Most of those were relaxed by a learned potential and then loosely by DFT, which in a few left the potential's cell as it was.", "In our tests the cohesive energies of 22 transition metals missed by 0.4 eV per atom on average, and a compound carries its elements' errors in proportion.", "The states at the Fermi level are averaged over about 0.1 eV.", "The formation energy is relative to ω-Zr (lower in r²SCAN than its usual form), ferromagnetic fcc Ni and tetragonal In.", "Our list of phases has no other structure of this formula, so none was compared."], "caution": "Some of these results are doubtful; see the notes after them.", "values": {"formation_energy_eV_per_atom": -0.382, "energy_above_hull_meV_per_atom": 0, "cohesive_energy_eV_per_atom": 4.83, "band_gap_eV": 0.0, "states_at_fermi_level_per_eV_per_atom": 0.79, "unenhanced_sommerfeld_coefficient_mJ_per_K2_per_mol_of_atoms": 1.86, "density_g_per_cm3": 9.06, "volume_Å3_per_atom": 13.46, "magnetic_order": "ferromagnetic", "kind_of_order_is_decided_in_this_method": false, "net_moment_μB_per_formula_unit": 0.23, "dimensions_of_bonding": 3, "is_polar": false, "nearest_neighbours_Å": {"Ni–Ni": 2.42, "Ni–In": 2.84, "Zr–Ni": 2.85}, "neighbours": {"Zr": "12 Ni at 2.85 Å and 4 In at 2.97 Å", "Ni": "6 Ni (3 at 2.42 and 3 at 2.43 Å), 3 In at 2.84 Å and 3 Zr at 2.85 Å [icosahedron]", "In": "12 Ni at 2.84 Å and 4 Zr at 2.97 Å"}, "lowest_mixture_of_other_formulas": [{"formula": "ZrNi3", "space_group": "P6_3/mmc", "share_of_atoms": 0.667, "formation_energy_eV_per_atom": -0.441, "structure_is_from": "the Materials Project"}, {"formula": "NiIn", "space_group": "P6/mmm", "share_of_atoms": 0.333, "formation_energy_eV_per_atom": -0.222, "structure_is_from": "the Materials Project"}], "energy_above_that_mixture_meV_per_atom": -13}, "structure": {"cell": {"a": 6.862}, "sites": [["Zr", "4a", 0, 0, 0], ["Ni", "16e", 0.6248, 0.6248, 0.6248], ["In", "4c", 0.25, 0.25, 0.25]], "relaxed_in": "r²SCAN", "before_relaxation": {"source": "a calculated one from the Materials Project", "space_group": "F-43m", "cell": {"a": 6.861}, "sites": [["Zr", "4a", 0, 0, 0], ["Ni", "16e", 0.6248, 0.6248, 0.6248], ["In", "4c", 0.25, 0.25, 0.25]]}}, "notes_on_the_results": {"notes": ["Its moments are too faint for the states to be ranked, so the kind of order isn't decided.", "The relaxed crystal is itself among the listed phases, one from the Materials Project, and the Materials Project or the COD lists a sample in its space group.", "DFT often gives a metal weak moments that the real one lacks, so this one's may not be real."]}, "run_times": {"relaxation_and_ground_state": ["r²SCAN single point, 11 runs: from 7 s (6 atoms, 432 k-points, light settings) to 1.8 min (12 atoms, 216 k-points, spin-polarised, light settings) on 4 vCPUs, summing to 11 min.", "r²SCAN relaxation (6 atoms, 8×8×8 k-mesh, spin-polarised, 3 steps): 1.9 min on 4 vCPUs (Intel Xeon).", "r²SCAN single point with band energies (6 atoms, 10×10×10 k-mesh, bands at 108 k-points, spin-polarised): 82 s on 4 vCPUs (Intel Xeon).", "Together these used 56 vCPU-minutes."]}}